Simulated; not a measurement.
{"formula": "MnCrS4", "space_group": "P2/m", "property": "magnetocrystalline anisotropy and orbital moments", "method": {"name": "r²SCAN with spin–orbit coupling, in the projected form, by second variation, summed by tetrahedra, without the spins' canting", "program": "dft", "known_error": "On 20 ferromagnetic metals in our tests, given their measured structures and orders, it had the measured easy direction for 16 and the anisotropy constant within a factor of two for 10, but another order can reverse its sign. r²SCAN has no unique form for spins that can tilt. On 60 random magnets with small cells, in the DFT code but with smearing, older PAW data and coarser k-meshes, the spin–orbit part in its multicollinear form, which we trust less, differed from the projected form's by a median of 21%, and had the other sign for 6."}, "notes": ["These values belong to the calculated collinear order, which may well not be the real one, and another order would have others.", "The anisotropy is for 0 K, and includes the dipolar energy. We haven't tested the orbital moments against measurements.", "An element's sites are numbered as they come in the structure.", "The remaining notes are on the crystal's structure and ground state.", "Without a U, r²SCAN+rVV10 can turn an insulating sulfide or selenide with moments into a metal, as r²SCAN did GaV₄S₈ in our tests, though most such metals had no gap in HSE06 either.", "r²SCAN+rVV10 can give a metal moments that are too large, or that the real one lacks, and can choose the wrong order."], "caution": "Some of these results are doubtful; see the notes after them.", "values": {"anisotropy_constant_MJ_per_m3": 0.031, "anisotropy_energy_meV_per_magnetic_atom": 0.01, "easy_axis": "b", "hard_axis": "[0.10 0 1]", "direction_is_clear_of_the_k_point_error": false, "spin_magnetisation_T": 0.57, "orbital_moments_μB": {"spins along b": {"Mn": 0.003, "Cr": -0.019, "S1": 0.002}, "spins along [1 0 −0.12]": {"Mn": 0.002, "Cr": -0.017, "S1": 0.002}}}, "structure": {"cell": {"a": 5.829, "b": 3.378, "c": 5.33, "beta": 90.13}, "sites": [["Mn", "1a", 0, 0, 0], ["Cr", "1e", 0.5, 0.5, 0], ["S", "2m", 0.332, 0, 0.2485], ["S", "2n", 0.1628, 0.5, 0.7555]], "relaxed_in": "r²SCAN+rVV10", "starting_structure": "a calculated one from the Alexandria database"}, "ground_state": {"method": "r²SCAN+rVV10", "program": "dft", "energy_above_hull_meV_per_atom": 56, "magnetic_order": "ferromagnetic"}, "notes_on_the_results": {"notes": ["Spin–orbit coupling is added to the collinear state by second variation. In r²SCAN the spin moments within atomic spheres are Mn 3.05, Cr 2.51, S1 −0.18, S2 −0.17 μB. The magnetic atoms are taken to be those of Mn and Cr.", "The easiest direction comes out as b. Spins along [1 0 −0.12] cost 0.0100 meV per magnetic atom more, and along [0.10 0 1], the hardest, 0.0691. The barrier between the first two is K = 0.0305 MJ/m³, to within about 0.0172 from the k-points and how they are summed. K is too near its error, so which direction is easier isn't settled.", "In meV per magnetic atom, the energy along [1 0 −0.12] less that along b is made of +0.0088 from spin–orbit coupling in second variation with smearing, +0.0006 from removing the smearing and +0.0006 from the dipolar fields between the atoms (without a sample's shape). Half the change in each element's spin–orbit energy is Mn −0.0074, Cr +0.0112, S +0.0048. That splits what two elements cause together equally between them, and would add up to the first part if second order were exact.", "Orbital moments are means over a site's atoms, projected on orthogonalised (Löwdin) atomic orbitals, in second variation, and positive where parallel to the atom's spin.", "The anisotropy field 2|K|/M would be 0.133 T and the hardness 0.34, but no field, magnetic hardness or energy product is given as a value, since K's sign isn't settled.", "The dipolar part is summed over the spin density of the run without spin–orbit coupling. It leaves out each atom's field on itself, taking an atom to be all the points that lie nearest to it.", "In its projected form, r²SCAN sees the spin density only along the direction that is being tested, so a tilt of the spins away from that direction has no exchange field. Symmetry lets the spins cant when they lie along some of these directions. The projected form leaves out the energy of that canting, which can exceed the whole anisotropy, and reverse its sign.", "The finest k-mesh has 3,456 points. The directions' energies are summed on it by tetrahedra, which have no smearing but converge more slowly with the k-mesh. The density, the spin and orbital moments and the elements' shares have a Gaussian smearing of 0.1 eV. The PAW data and the cutoff, of 528 eV, are the defaults of the DFT code."]}, "run_times": {"this_property": ["r²SCAN single point (6 atoms, 432 k-points, spin-polarised): 23 s on 4 vCPUs (Intel Xeon).", "NumPy and SciPy, dipolar sum over the spin density: 3 s on 4 vCPUs (Intel Xeon).", "r²SCAN single point with force-theorem magnetic anisotropy, continued from the converged state (6 atoms, 432 k-points, 3,456-point k-mesh for the non-self-consistent bands, spin-polarised): 2.6 min on 4 vCPUs (Intel Xeon).", "Together these used 12 vCPU-minutes."]}}